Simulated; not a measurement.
{"property": "core-level binding energies and their shifts (XPS)", "surface": "bare TiN(100)", "species": "Si2H6 (disilane), adsorbed whole. 1 of its Si is bonded to 1 N of the surface; 2 of its H are each bonded to 1 Ti of the surface.", "structure_from": "r²SCAN+rVV10 in our DFT code relaxed it, after a search with a learned potential. It's the lowest structure found in which the adsorbate stays whole, and its reactions, which may lead lower, weren't searched for. In that functional it lies at -1.11 eV from the clean slab and the free adsorbate.", "series": ["Core levels after adsorption of Si2H6 on the metals, nitrides and oxides that meet in selective deposition, changing the surface"], "slab": "The slab was cut from the bulk crystal, with 4 atomic layers. The lowest 2 are held at the bulk's places. Here its cell has 52 Ti, 52 N, 2 Si and 6 H in all, on 1.16 nm², which makes 0.86 of the added species per nm².", "definition": "A binding energy is the energy that takes one electron out of that atom's core shell, with the other electrons relaxed and the nuclei held, as in the main line of an X-ray photoelectron spectrum (XPS). It counts from the Fermi level. For a shift from a gas, the clean face's work function is added. A shift is this line less the other, so that a positive one is a higher binding energy. Its initial-state part is the change in the depth of the shell's Kohn–Sham level without a hole, and its final-state part is the rest, which is negative where the hole is better screened. Satellites, multiplets and vibrations are left out.", "method": "Plane-wave PAW DFT in VASP 6.6.1, in r²SCAN, RPBE and PBEsol, all on that one structure, with a cutoff of 450 eV, real-space projectors, Gaussian smearing of 0.15 eV, a Γ-centred 3×3 mesh, and the Coulomb kernel cut off across the vacuum. The PAW files are Ti_sv, N_GW, Si_GW and H. Each energy is the difference of two self-consistent total energies, with and without the hole (ΔSCF). The hole is spherical and has no spin, and the rest of the core is frozen. The runs have no spin. The electron goes to the Fermi level. Our own classical correction, for a charge and its mirror image with the calculated dipole, takes out the repulsion of the hole's periodic images. Charges are Bader's, from critic2, and count the hole's own. They're only a rough guide to a shift, since a hole makes its atom's basin swell, and the border between two atoms of one element moves easily. So a species' gain of Bader electrons overstates what the hole draws from the slab, most of all where its atom is bonded to the surface. A bond here is a distance within about 0.4 Å of the sum of two covalent radii.", "scale": "The calculation gives only differences, so each functional is made to match one measured line of each element, which no shift depends on: Si 2p3/2 at 107.1 eV in SiH4 gas (our estimate from the 107.3 eV that Ozaki et al., 2016 give for Si 2p, which we take for the doublet's centre); N 1s at 405.52 eV in NH3 gas (as given by Jana and Herbert, 2023); Ti 2p3/2 at 453.8 eV from the Fermi level in titanium (as given by the X-Ray Data Booklet).", "known_errors": "Our lab check was on faces of metals, clean and with atoms or small molecules. r²SCAN missed 19 measured shifts of the substrate's own top atoms by 0.07 eV on average, or 20% of their mean size (RPBE by 0.06 eV and PBEsol by 0.06 eV), and by 0.1 at most, and had the right sign in 15 of the 15 of 0.2 eV or more. It missed 34 binding energies by 0.20 eV on average, or 0.05% (RPBE by 0.26 eV and PBEsol by 0.27 eV), and by 0.7 at most. In a change of those from one species or surface to another it missed by 0.29 eV, or 23% of the changes' mean size. That met our own marks. It had no case like this one, with such a species on this sort of substrate, so these values' errors may be larger. The scale of Ti is set in a metallic crystal, and carries over to other materials less well. On such scales r²SCAN's binding energies of gases were off from measurements by -0.1 to +0.1 eV for Sn, -1.2 to -0.3 eV for Ti, -1.1 to -0.3 eV for Cr, +0.3 to +0.4 eV for Fe and +0.2 to +0.9 eV for Co (at most 0.3%), and no other element was tested. A distance between such a line and another element's has that error too, and shifts between like compounds should be surer. On the molecules by which we chose the PAW files, r²SCAN's shifts differed on average from those of all-electron PySCF, whose whole core relaxes, by 0.18 eV for Si (7%; 6 molecules; 0.11 eV in the final-state part alone), 0.04 eV for N (1%; 8 molecules; 0.02 eV in the final-state part alone) and 0.09 eV for Ti (3%; 3 molecules; 0.10 eV in the final-state part alone). In tests on Al, Cu or Ru, a line moved by 0.02 eV on average and 0.07 at most with the holes twice as far apart, at the same coverage (6 holes, in PBEsol); by 0.01 eV on average and 0.02 at most with a finer k-mesh (6 holes, in PBEsol); by 0.04 eV on average and 0.14 at most with a cutoff of 600 eV and exact projectors (6 holes, in r²SCAN). At the top of a tall species the holes' distance moved one by 0.11 eV. No thicker slab of a metal was tested. No shift of a surface species from a free molecule was checked against measurements, and such a one also has the error of the face's vacuum level. The lines are for this coverage, and include the field of the species in the other cells. In three PBEsol tests outside metals, a quarter of the coverage moved a line by 0.14 to 0.37 eV, or 14 to 27% of the species' change to the vacuum level. A line also depends on its structure: bonds 0.02 Å shorter moved one molecule's Hf 4f by 0.22 eV.", "substrate": {"about": "Its own lines are of a hole in a supercell of 128 atoms of the bulk crystal, at the slab's calculated lattice. The scales' crystals have lattices of their own, so even a pure metal's line can differ a little from the one that sets its scale.", "binding_energy_eV": {"Ti 2p3/2": {"r²SCAN": 454.73, "RPBE": 454.75, "PBEsol": 454.76}, "N 1s": {"r²SCAN": 397.22, "RPBE": 397.22, "PBEsol": 397.43}}, "clean_face's_work_function_eV": {"r²SCAN": 2.71, "RPBE": 2.63, "PBEsol": 2.91}, "work_function_with_the_species_in_r²SCAN_eV": 3.01}, "lines": [{"line": "Si 2p3/2", "atom": "Si1", "which_is": "Si in Si2H6, bonded to 3 H and Si, and to N of the surface", "atoms_like_it_with_itself": 1, "bond_lengths_ang": {"H": [1.53, 1.67, 1.67], "Si": [2.34], "surface N": [1.75]}, "height_over_the_clean_face's_outermost_heavy_atom_ang": 1.8, "binding_energy_eV": {"r²SCAN": 101.42, "RPBE": 101.32, "PBEsol": 101.29}, "shifts": [{"from": "free Si2H6's Si bonded to 3 H and Si", "eV": {"r²SCAN": -2.45, "RPBE": -2.62, "PBEsol": -2.43}, "initial-state_part_in_r²SCAN_eV": 0.27, "final-state_part_in_r²SCAN_eV": -2.72}], "in_r²SCAN": {"bader_charge_without_and_with_the_hole_e": [2.15, 1.02], "species'_gain_of_bader_electrons_with_the_hole": 0.83, "correction_for_the_hole's_images_already_included_eV": -0.01}}, {"line": "Si 2p3/2", "atom": "Si2", "which_is": "Si in Si2H6, bonded to 3 H and Si", "atoms_like_it_with_itself": 1, "bond_lengths_ang": {"H": [1.49, 1.49, 1.51], "Si": [2.34]}, "height_over_the_clean_face's_outermost_heavy_atom_ang": 3.1, "binding_energy_eV": {"r²SCAN": 101.16, "RPBE": 101.08, "PBEsol": 101.03}, "shifts": [{"from": "free Si2H6's Si bonded to 3 H and Si", "eV": {"r²SCAN": -2.71, "RPBE": -2.87, "PBEsol": -2.69}, "initial-state_part_in_r²SCAN_eV": -0.3, "final-state_part_in_r²SCAN_eV": -2.41}], "in_r²SCAN": {"bader_charge_without_and_with_the_hole_e": [1.82, 0.73], "species'_gain_of_bader_electrons_with_the_hole": 0.66, "correction_for_the_hole's_images_already_included_eV": -0.04}}, {"line": "N 1s", "atom": "N3", "which_is": "surface N bonded to 5 Ti, and to Si of the species", "atoms_like_it_with_itself": 1, "bond_lengths_ang": {"Ti": [2.14, 2.22, 2.22, 2.24, 2.25], "species Si": [1.75]}, "height_over_the_clean_face's_outermost_heavy_atom_ang": 0.0, "binding_energy_eV": {"r²SCAN": 397.49, "RPBE": 397.45, "PBEsol": 397.65}, "shifts": [{"from": "the substrate's own line", "eV": {"r²SCAN": 0.28, "RPBE": 0.23, "PBEsol": 0.22}, "initial-state_part_in_r²SCAN_eV": 0.03, "final-state_part_in_r²SCAN_eV": 0.25}], "in_r²SCAN": {"bader_charge_without_and_with_the_hole_e": [-2.03, -1.64], "correction_for_the_hole's_images_already_included_eV": 0.0}}, {"line": "Ti 2p3/2", "atom": "Ti4", "which_is": "surface Ti bonded to H and 5 N", "atoms_like_it_with_itself": 2, "bond_lengths_ang": {"H": [1.95], "N": [2.03, 2.07, 2.12, 2.15, 2.22]}, "height_over_the_clean_face's_outermost_heavy_atom_ang": -0.1, "binding_energy_eV": {"r²SCAN": 454.81, "RPBE": 454.8, "PBEsol": 454.79}, "shifts": [{"from": "the substrate's own line", "eV": {"r²SCAN": 0.08, "RPBE": 0.05, "PBEsol": 0.03}, "initial-state_part_in_r²SCAN_eV": 0.15, "final-state_part_in_r²SCAN_eV": -0.07}], "in_r²SCAN": {"bader_charge_without_and_with_the_hole_e": [1.83, 1.45], "correction_for_the_hole's_images_already_included_eV": 0.0}}], "agreement_of_the_functionals": {"shifts_whose_sign_they_agree_on": 3, "shifts_whose_sign_they_disagree_on": 0, "other_shifts_within_0.1_eV_of_zero_in_one_or_more": 1, "their_mean_span": "0.12 eV, or 9% of the shifts' mean size"}, "clean_face's_top_atoms'_binding_energies_in_r²SCAN_eV": ["N bonded to 5 Ti, 0.0 Å deep: 396.83", "Ti bonded to 5 N, 0.2 Å deep: 454.80", "N bonded to 6 Ti, 2.2 Å deep: 397.44", "Ti bonded to 6 N, 2.2 Å deep: 454.55"], "structure": {"about": "In Å, with z along the outward normal. The atoms with lines are numbered, and the rest of the species and the slab's nearest atoms follow.", "cell_ang": [[10.77, 0.0, 0.0], [0.0, 10.77, 0.0], [0.0, 0.0, 21.0]], "atoms": ["Si1 0.00 0.00 0.00", "Si2 1.88 0.37 1.33", "N3 0.14 0.03 -1.75", "Ti4 0.56 -2.15 -1.83", "H -0.29 1.64 0.03", "H 0.35 -1.63 0.03", "H -1.44 -0.28 0.41", "H 2.98 0.60 0.32", "H 2.33 -0.79 2.14", "H 1.85 1.61 2.15", "Ti -0.29 2.20 -1.83", "N 0.98 -4.13 -1.75", "N 0.55 -2.04 -3.90", "N -1.53 -2.47 -1.79", "Ti 0.15 0.03 -3.89", "N 2.64 -1.63 -1.77", "Ti -2.05 -0.40 -1.90", "Ti 2.34 0.46 -1.88", "N 4.32 0.87 -1.78", "N -2.36 1.69 -1.79", "Ti 0.97 -4.10 -3.92", "N 1.82 2.52 -1.77", "Ti -1.11 -4.55 -1.92", "Ti -1.50 -2.44 -3.91", "Ti 3.05 -3.70 -1.91", "Ti 2.60 -1.62 -3.90", "N -0.27 2.10 -3.90", "N -1.93 -0.38 -3.91", "N 2.21 0.44 -3.91", "N -0.69 4.18 -1.75", "Ti 3.87 2.95 -1.92", "Ti 4.73 -1.23 -1.92", "N -4.02 -0.81 -1.75", "N -1.10 -4.53 -3.91"]}, "run_times": ["the ground state of a slab in VASP, in PBEsol and then RPBE and then r²SCAN (112 atoms): 3,098 s on 16 vCPUs (AMD EPYC).", "a core hole of a slab in VASP, in PBEsol and then RPBE and then r²SCAN, 4 runs (112 atoms): 2,483 to 4,548 s each on 16 vCPUs (AMD EPYC, Intel Xeon)."]}